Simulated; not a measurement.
{"formula": "CeNp5P6", "space_group": "C2/m", "property": "relaxed structure and formation energy", "method": {"name": "r²SCAN", "program": "dft", "known_error": "On compounds of Pa to Cm in our tests, with or without rVV10, it missed over 50 measured formation enthalpies by 0.07 to 0.08 eV per atom and 147 volumes by 2.2% on average."}, "notes": ["A learned potential took the relaxation's first steps, and DFT finished it. No distortion of lower symmetry was looked for, except any that an order of spins or orbitals brings, so the crystal may be unstable against one.", "The hull is built from a list of measured and predicted phases of these elements, in the same method. Most of those were relaxed by a learned potential and then loosely by DFT, which in a few left the potential's cell as it was.", "In our tests the cohesive energies of Th to Cm missed by up to 1 eV per atom.", "The states at the Fermi level are averaged over about 0.1 eV.", "A label such as Np1 counts that element's sites, in the structure's order.", "The formation energy is relative to fcc Ce, α-Np and black P (measured enthalpies usually start from red P or else from white P, which lies higher).", "Our list of phases has no other structure of this formula, so none was compared.", "r²SCAN leaves the 4f electron of trivalent Ce at the Fermi level, which can make an insulator a metal. A partly filled 4f shell has several states in r²SCAN, and a calculation can end in one that is up to 0.1 eV per atom above the lowest.", "A partly filled 5f shell has several states in r²SCAN, and a calculation can end in one that is up to 0.1 eV per atom above the lowest, with another gap and another ranking of the magnetic orders. In our tests, r²SCAN's volumes for metals with moments on uranium, plutonium or americium ran from 6% too small to 15% too large.", "The moments on neptunium are the spins alone, without the orbital moment, which opposes the spin and is usually as large or larger. The real moments on neptunium, and their order, may be quite different, and in many such metals they vanish.", "Neptunium has no stable isotope, so this crystal is radioactive.", "Spin–orbit coupling, which is left out, splits the 5f bands of neptunium, and DFT can miss strong correlation in them, so the real states at the Fermi level may be quite different.", "r²SCAN can give a metal moments that are too large, or that the real one lacks, and can choose the wrong order.", "The moment on Ce is the spin alone, without the orbital moment, which opposes the spin and is usually larger."], "caution": "Some of these results are doubtful; see the notes after them.", "structure": {"cell": {"a": 7.027, "b": 12.385, "c": 7.135, "beta": 109.83}, "sites": [["Ce", "2a", 0, 0, 0], ["Np", "2d", 0, 0.5, 0.5], ["Np", "4g", 0, 0.3323, 0], ["Np", "4h", 0, 0.1653, 0.5], ["P", "4i", 0.2541, 0, 0.7486], ["P", "8j", 0.2467, 0.3317, 0.7476]], "relaxed_in": "r²SCAN", "before_relaxation": {"source": "a calculated one from the Alexandria database", "left_out_as_compressed": true, "compared_with": "the relaxed cell, which is over 3% larger"}}, "values": {"formation_energy_eV_per_atom": -1.587, "energy_above_hull_meV_per_atom": 0, "cohesive_energy_eV_per_atom": 5.43, "band_gap_eV": 0.0, "states_at_fermi_level_per_eV_per_atom": 0.41, "unenhanced_sommerfeld_coefficient_mJ_per_K2_per_mol_of_atoms": 0.95, "density_g_per_cm3": 8.59, "volume_Å3_per_atom": 24.34, "magnetic_order": "ferrimagnetic", "kind_of_order_is_decided_in_this_method": false, "net_moment_μB_per_formula_unit": 18.6, "dimensions_of_bonding": 3, "is_polar": false, "nearest_neighbours_Å": {"Np–P": 2.87, "Ce–P": 2.93}, "neighbours": {"Ce": "6 P at 2.93 Å [CeP₆ octahedron]", "Np1": "6 P (2 at 2.87 and 4 at 2.90 Å) [NpP₆ octahedron]", "Np2": "6 P (4 at 2.89 and 2 at 2.90 Å) [NpP₆ octahedron]", "Np3": "6 P (2 at 2.88, 2 at 2.89 and 2 at 2.90 Å) [NpP₆ octahedron]", "P1": "5 Np (1 at 2.87, 2 at 2.89 and 2 at 2.90 Å) and 1 Ce at 2.93 Å", "P2": "5 Np (1 at 2.88, 2 at 2.89 and 2 at 2.90 Å) and 1 Ce at 2.93 Å"}, "lowest_mixture_of_other_formulas": [{"formula": "CeNp4P5", "space_group": "C2/m", "share_of_atoms": 0.833, "formation_energy_eV_per_atom": -1.593, "structure_is_from": "Alexandria"}, {"formula": "NpP", "space_group": "Fm-3m", "share_of_atoms": 0.167, "formation_energy_eV_per_atom": -1.476, "structure_is_from": "the Materials Project"}], "energy_above_that_mixture_meV_per_atom": -13}, "notes_on_the_results": {"notes": ["Through its 6 P, Ce shares edges with 12 Np, and corners with 6 Np. Through their 6 P, Np1 and Np3 each share edges with 2 Ce and 10 Np, and corners with 2 Ce and 4 Np (Np–P–Np 179°). Through its 6 P, Np2 shares edges with 3 Ce and 9 Np, and corners with 6 Np (Np–P–Np 179°).", "The relaxed crystal is itself among the listed phases, one from Alexandria.", "The magnetic order is undecided, since the lowest states are too close to rank with confidence.", "Its bands and formation energy have no values with spin–orbit coupling, since the further runs for that didn't find the crystal's magnetic state again. Those runs have no gap, with the coupling or without it."]}, "run_times": {"relaxation_and_ground_state": ["The learned potential PET-OMat, first guess at the structure, which DFT may not use (12 atoms): 9 s on 4 vCPUs (Intel Xeon).", "r²SCAN single point (12 atoms, 36 k-points, spin-polarised): 9.8 min on 4 vCPUs (Intel Xeon).", "r²SCAN single point, 45 runs (spin-polarised): from 41 s (12 atoms, 5×5×5 k-mesh, light settings) to 71 min (24 atoms, 60 k-points, light settings) on 16 vCPUs, summing to 13 h.", "r²SCAN single point, 8 runs (spin-polarised, light settings): from 29 min to 66 min (both of those: 24 atoms, 72 k-points) on 32 vCPUs (Intel Xeon), summing to 5.8 h.", "r²SCAN relaxation, with its SCF unconverged, 4 runs (12 atoms, spin-polarised): from 71 s (135 k-points) to 8.2 min (160 k-points) on 16 vCPUs, summing to 13 min.", "r²SCAN relaxation, 3 runs (12 atoms, spin-polarised): from 9.6 min (135 k-points, 4 steps) to 44 min (160 k-points, 8 steps) on 16 vCPUs, summing to 73 min.", "r²SCAN relaxation (12 atoms, 288 k-points, spin-polarised, 5 steps): 29 min on 32 vCPUs (Intel Xeon).", "r²SCAN single point, with its SCF unconverged, 20 runs (spin-polarised, light settings): from 4.2 min (24 atoms, 60 k-points) to 1.9 h (24 atoms, 72 k-points) on 16 vCPUs, summing to 5.8 h.", "r²SCAN single point, stopped by an error (24 atoms, 60 k-points, spin-polarised, light settings): 32 min on 16 vCPUs (Intel Xeon).", "r²SCAN single point with band energies, 2 runs (12 atoms, 288 k-points, bands at 222 k-points, spin-polarised): 15 to 19 min each on 16 vCPUs.", "r²SCAN single point with density of states (12 atoms, 4×4×4 k-mesh, 8×8×8 k-mesh for the density of states, spin-polarised): 7.5 min on 16 vCPUs (Intel Xeon).", "r²SCAN+SOC single point with density of states (12 atoms, 4×4×4 k-mesh, 8×8×8 k-mesh for the density of states): 44 min on 16 vCPUs (Intel Xeon).", "Together these used 561 vCPU-hours."]}}